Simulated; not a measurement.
{"formula": "ScMnFe", "space_group": "Imma", "property": "plasma frequency and Fermi velocity", "method": {"name": "r²SCAN", "program": "The DFT code and BoltzTraP2 26.3.1", "known_error": "In our tests on 28 metals, its plasma frequencies missed the measured ones by 13% in the median and were mostly too high, most of all in the magnets Fe and FeSn, at 1.7 and 2.6 times the measured."}, "notes": ["BoltzTraP2 interpolated the bands from 200 irreducible k-points. The sums over the Fermi surface are at 300 K, without spin–orbit coupling. The plasma frequency is Drude's, unscreened. All electrons are taken to have one mean free path λ, which isn't calculated. Correlations that make electrons heavier are left out.", "These are the figures of the magnetic order that is given, and can change much with that order.", "The remaining notes are on the crystal's structure and ground state.", "r²SCAN puts the magnetic metals Cr, Fe and Co too low in energy beside many of their compounds, so one that has been made can seem unstable, most of all where that element is among its competing phases.", "r²SCAN can give a metal moments that are too large, or that the real one lacks, and can choose the wrong order.", "r²SCAN's large moments on Mn made several metals' volumes over 5% too large in our tests."], "caution": "The crystal's structure or ground state is in some doubt; see the notes after the results.", "structure": {"cell": {"a": 5.038, "b": 5.055, "c": 7.321}, "sites": [["Sc", "4e", 0, 0.25, 0.626], ["Mn", "4c", 0.25, 0.25, 0.25], ["Fe", "4a", 0, 0, 0]], "relaxed_in": "r²SCAN", "starting_structure": "a calculated one from the Alexandria database"}, "values": {"plasma_frequency_eV": 2.31, "rms_fermi_velocity_1e5_m_per_s": 1.75, "resistivity_times_mean_free_path_1e-16_ohm_m2": 16.7, "lowest_plasma_frequency_eV": 2.02, "highest_plasma_frequency_eV": 2.54, "resistivity_times_mean_free_path_along_best_axis_1e-16_ohm_m2": 14.5, "resistivity_times_mean_free_path_along_worst_axis_1e-16_ohm_m2": 20.7}, "ground_state": {"method": "r²SCAN", "program": "dft", "energy_above_hull_meV_per_atom": 91, "magnetic_order": "antiferromagnetic"}, "notes_on_the_results": {"notes": ["The plasma frequency is 2.54 eV along c, 2.34 along a and 2.02 along b, with a root mean square of 2.31. On their own k-mesh, these sums have 1.04 states per eV and atom at the Fermi level.", "The resistivity times λ is 14.5 × 10⁻¹⁶ Ω m² along c, 16.0 along a and 20.7 along b, with a harmonic mean of 16.7.", "The remaining notes are on the crystal's structure and ground state.", "In its magnetic order, a distortion shifts atoms by up to 0.08 Å, which is averaged out in the structure that is given."]}, "run_times": {"this_property": ["r²SCAN single point with band energies, 3 runs (12 atoms, 500 k-points, spin-polarised): from 24 s (bands at 80 k-points) to 90 s (bands at 320 k-points) on 16 vCPUs (AMD EPYC), summing to 2.8 min.", "BoltzTraP2, band interpolation and Boltzmann transport, 2 runs (12 atoms): 5 s (20 bands, 200 irreducible k-points) and 6 s (18 bands, 80 irreducible k-points) on 4 vCPUs (AMD EPYC).", "Together these used 45 vCPU-minutes."]}}